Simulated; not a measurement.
{"formula": "FePd5Se", "space_group": "P4/mmm", "property": "electric field gradients and quadrupole couplings", "method": {"name": "r²SCAN", "program": "dft", "known_error": "In our tests on 74 crystals, none a known magnet or with a U, 83 quadrupole couplings lay typically 10% from the measured ones, but small ones can be far off, and in four salts with nearly degenerate d orbitals Fe's Mössbauer splittings were mostly 1.6 to 3 times too large."}, "notes": ["The gradients are for atoms at rest. Vzz is the tensor's principal value of largest size. A site's number counts its element's sites in the structure's order.", "The gradients are those of the magnetic state, whose order, uneven filling of the orbitals or slight distortion can give a site a gradient or an asymmetry that the structure's symmetry forbids. Where it makes a site's atoms differ, the largest is given.", "The remaining notes are on the crystal's structure and ground state.", "r²SCAN can give a metal moments that are too large, or that the real one lacks, and can choose the wrong order."], "caution": "Some of these results are doubtful; see the notes after them.", "values": {"sites": {"Fe": {"Vzz_1e21_V_per_m2": 3.72, "asymmetry": 0.0, "Vzz_axis": "along c"}, "Pd1": {"Vzz_1e21_V_per_m2": null}, "Pd2": {"Vzz_1e21_V_per_m2": null}, "Se": {"Vzz_1e21_V_per_m2": 3.42, "asymmetry": 0.0}}}, "structure": {"cell": {"a": 3.95, "c": 7.051}, "sites": [["Fe", "1a", 0, 0, 0], ["Pd", "1c", 0.5, 0.5, 0], ["Pd", "4i", 0, 0.5, 0.2669], ["Se", "1d", 0.5, 0.5, 0.5]], "relaxed_in": "r²SCAN", "starting_structure": "a calculated one from the Alexandria database"}, "ground_state": {"method": "r²SCAN", "program": "dft", "energy_above_hull_meV_per_atom": 29, "magnetic_order": "antiferromagnetic"}, "notes_on_the_results": {"notes": ["In 10²¹ V/m², Vzz comes out as −0.29 (asymmetry 0.00) at Pd1 and +2.97 (asymmetry 0.61) at Pd2. That isn't given as a value, since it's what is left of large parts that cancel, on which our codes have disagreed.", "By Löwdin's projections, Fe's d orbitals hold 6.30 electrons, and dxy + dx²−y² − (dxz + dyz)/2 − dz² is +0.17, with z along the axis of Vzz. These counts move charge from anions to cations, so they compare only between sites with like neighbours, and to about 0.03 electron. A positive imbalance makes Vzz more positive, but uneven p orbitals, which aren't counted, often outweigh it.", "At Se, a coarser mesh of k-points may change the gradient by up to a quarter, or by 0.04 × 10²¹ V/m² where it is small."]}, "run_times": {"this_property": ["r²SCAN single point with electric field gradients, 2 runs (14 atoms, spin-polarised): 31 s (392 k-points) and 43 s (864 k-points) on 16 vCPUs (AMD EPYC).", "r²SCAN single point (14 atoms, 392 k-points, spin-polarised): 35 s on 16 vCPUs (AMD EPYC).", "Together these used 29 vCPU-minutes."]}}